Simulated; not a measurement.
{"formula": "C5H4BrNO3", "space_group": "Pna2_1", "property": "electric field gradients and quadrupole couplings", "method": {"name": "r²SCAN+rVV10", "program": "dft", "known_error": "In our tests on 74 crystals, 83 quadrupole couplings of various elements lay typically 10% from the measured ones, and within 25% four times in five, though small ones can be far off."}, "notes": ["The gradients are for atoms at rest. Vzz is the tensor's principal value of largest size. A coupling is the size of eQVzz/h, for the isotope's tabulated quadrupole moment Q (Stone, IAEA, INDC(NDS)-0833, 2021). A site's number counts its element's sites in the structure's order.", "Our tests had no ²H, and no ¹⁴N in a molecule. Where water or a CH₃, NH₃ or NH₄ group turns, a measured coupling is an average, and can be far smaller.", "The remaining notes are on the crystal's structure and ground state.", "In a crystal of molecules, the gap in r²SCAN+rVV10 was typically 35 to 45% narrower than by G₀W₀ in our tests."], "caution": "Some of these results are doubtful; see the notes after them.", "structure": {"cell": {"a": 7.2, "b": 15.664, "c": 5.498}, "sites": [["C", "4a", 0.0734, 0.2012, 0], ["C", "4a", 0.1577, 0.2167, 0.2185], ["C", "4a", 0.166, 0.0778, 0.1269], ["C", "4a", 0.1871, 0.9853, 0.106], ["C", "4a", 0.2181, 0.136, 0.3009], ["H", "4a", 0.0555, 0.9521, 0.0846], ["H", "4a", 0.1738, 0.2779, 0.3056], ["H", "4a", 0.2072, 0.6225, 0.9667], ["H", "4a", 0.235, 0.4588, 0.7573], ["O", "4a", 0.0032, 0.3335, 0.8651], ["O", "4a", 0.0749, 0.1175, 0.9426], ["O", "4a", 0.0974, 0.7766, 0.1599], ["N", "4a", -0.0116, 0.2559, 0.831], ["Br", "4a", 0.1733, 0.4543, 0.3083]], "relaxed_in": "r²SCAN+rVV10", "starting_structure": "a measured one from the Crystallography Open Database"}, "values": {"sites": {"C1": {"Vzz_1e21_V_per_m2": 3.4, "asymmetry": 0.26}, "C2": {"Vzz_1e21_V_per_m2": 2.98, "asymmetry": 0.41}, "C3": {"Vzz_1e21_V_per_m2": -3.46, "asymmetry": 0.65}, "C4": {"Vzz_1e21_V_per_m2": 4.4, "asymmetry": 0.36}, "C5": {"Vzz_1e21_V_per_m2": 2.19, "asymmetry": 0.47}, "H1": {"Vzz_1e21_V_per_m2": 2.74, "asymmetry": 0.04, "isotope": "2H", "quadrupole_coupling_size_MHz": 0.19, "highest_NQR_line_MHz": 0.144}, "H2": {"Vzz_1e21_V_per_m2": 2.88, "asymmetry": 0.03, "isotope": "2H", "quadrupole_coupling_size_MHz": 0.199, "highest_NQR_line_MHz": 0.151}, "H3": {"Vzz_1e21_V_per_m2": 2.87, "asymmetry": 0.05, "isotope": "2H", "quadrupole_coupling_size_MHz": 0.199, "highest_NQR_line_MHz": 0.151}, "H4": {"Vzz_1e21_V_per_m2": 2.75, "asymmetry": 0.04, "isotope": "2H", "quadrupole_coupling_size_MHz": 0.19, "highest_NQR_line_MHz": 0.144}, "O1": {"Vzz_1e21_V_per_m2": -21.3, "asymmetry": 0.84, "isotope": "17O", "quadrupole_coupling_size_MHz": 13.2, "highest_NQR_line_MHz": 3.57}, "O2": {"Vzz_1e21_V_per_m2": 13.9, "asymmetry": 0.19, "isotope": "17O", "quadrupole_coupling_size_MHz": 8.61, "highest_NQR_line_MHz": 2.56}, "O3": {"Vzz_1e21_V_per_m2": -21.6, "asymmetry": 0.8, "isotope": "17O", "quadrupole_coupling_size_MHz": 13.4, "highest_NQR_line_MHz": 3.66}, "N": {"Vzz_1e21_V_per_m2": -1.39, "asymmetry": 0.9, "isotope": "14N", "quadrupole_coupling_size_MHz": 0.689, "highest_NQR_line_MHz": 0.672}, "Br": {"Vzz_1e21_V_per_m2": 76.5, "asymmetry": 0.01, "Vzz_axis": "towards a neighbouring C", "isotope": "79Br", "quadrupole_coupling_size_MHz": 571, "highest_NQR_line_MHz": 286}}}, "ground_state": {"method": "r²SCAN+rVV10", "program": "dft", "energy_above_hull_meV_per_atom": 546, "magnetic_order": "none"}, "notes_on_the_results": {"notes": ["Among the atoms of Br, Vzz lies along 4 different directions.", "By Löwdin's projections, Br's p orbital along the axis of Vzz holds 1.20 electrons, and the two across it 1.96 each on average. These counts move charge from anions to cations, so they compare only between sites with like neighbours, and to about 0.03 electron. In our tests such counts followed large changes of a gradient, but not always those of about 10%.", "Where the asymmetry is near 1, Vzz's sign and axis say little.", "The remaining notes are on the crystal's structure and ground state.", "Its volume ends 8% smaller than in the measured structure from which it began. The calculation leaves out thermal and zero-point expansion."]}, "run_times": {"this_property": ["r²SCAN+rVV10 single point with electric field gradients (56 atoms, 64 k-points): 30 s on 16 vCPUs (AMD EPYC).", "r²SCAN+rVV10 single point (56 atoms, 64 k-points): 30 s on 16 vCPUs (AMD EPYC).", "Together these used 16 vCPU-minutes."]}}